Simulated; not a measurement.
{"formula": "Ca2Co2Si2C", "space_group": "C2/m", "property": "relaxed structure and formation energy", "method": {"name": "r²SCAN", "program": "dft", "known_error": "On magnetic metals in our tests, it missed measured formation enthalpies by 0.08 eV per atom and volumes by 2% on average. Its competing phases and elements may have used any of our builds. Put on one zero, their energies agreed within 0.13 meV per atom in nine of ten, but about one magnetic run in fifty ended in another state."}, "notes": ["A learned potential took the relaxation's first steps, and DFT finished it. No distortion of lower symmetry was looked for, except any that an order of spins or orbitals brings, so the crystal may be unstable against one.", "The hull is built from a list of measured and predicted phases of these elements, in the same method. Most of those were relaxed by a learned potential and then loosely by DFT, which in a few left the potential's cell as it was.", "In our tests the cohesive energies of 22 transition metals missed by 0.4 eV per atom on average, and a compound carries its elements' errors in proportion.", "The states at the Fermi level are averaged over about 0.1 eV.", "Our list of phases has no other structure of this formula, so none was compared.", "r²SCAN puts the magnetic metals Cr, Fe and Co too low in energy beside many of their compounds, so one that has been made can seem unstable, most of all where that element is among its competing phases. In our tests, the formation energies of CoSb, Co₂P, Zr₂Co, HfCo₂, FeGe, FeSi and Cr₃Si lay about 0.1 to 0.2 eV per atom above measured ones, but those of Pt's alloys with Cr or Fe (CrPt₃, FePt, FePt₃ and Fe₃Pt) lay about as far below."], "caution": "Some of these results are doubtful; see the notes after them.", "structure": {"cell": {"a": 10.486, "b": 3.957, "c": 6.932, "beta": 130.54}, "sites": [["Ca", "4i", 0.4349, 0, 0.1677], ["Co", "4i", 0.1965, 0, 0.3049], ["Si", "4i", 0.1575, 0, 0.5933], ["C", "2a", 0, 0, 0]], "relaxed_in": "r²SCAN", "before_relaxation": {"source": "a calculated one from the Alexandria database", "space_group": "C2/m", "cell": {"a": 10.562, "b": 3.973, "c": 6.963, "beta": 130.65}, "sites": [["Ca", "4i", 0.4344, 0, 0.1663], ["Co", "4i", 0.1969, 0, 0.3079], ["Si", "4i", 0.1563, 0, 0.5948], ["C", "2a", 0, 0, 0]]}}, "values": {"formation_energy_eV_per_atom": -0.406, "energy_above_hull_meV_per_atom": 60, "cohesive_energy_eV_per_atom": 4.77, "band_gap_eV": 0.0, "states_at_fermi_level_per_eV_per_atom": 0.39, "unenhanced_sommerfeld_coefficient_mJ_per_K2_per_mol_of_atoms": 0.91, "density_g_per_cm3": 4.04, "volume_Å3_per_atom": 15.61, "magnetic_order": "antiferromagnetic", "kind_of_order_is_decided_in_this_method": true, "net_moment_μB_per_formula_unit": 0.0, "dimensions_of_bonding": 3, "is_polar": false, "nearest_neighbours_Å": {"Co–C": 1.75, "Co–Si": 2.29, "Ca–C": 2.6}, "neighbours": {"Ca": "2 C at 2.60 Å (99° apart), 6 Co at 2.99 to 3.27 Å and 5 Si (2 at 3.02, 1 at 3.04 and 2 at 3.11 Å) [1 more Si at 3.44 Å]", "Co": "1 C at 1.75 Å, 3 Si (1 at 2.29 and 2 at 2.31 Å), 2 Co at 2.92 Å and 6 Ca at 2.99 to 3.27 Å", "Si": "3 Co (1 at 2.29 and 2 at 2.31 Å), 1 Si at 2.65 Å and 5 Ca (2 at 3.02, 1 at 3.04 and 2 at 3.11 Å) [1 more Ca at 3.44 Å]", "C": "2 Co at 1.75 Å (180° apart) and 4 Ca at 2.60 Å [CCo₂Ca₄ octahedron, uneven bonds, angles 81 to 99°]"}, "shortest_distances_of_other_pairs_Å": {"Ca–Ca": 3.38}, "lowest_mixture_of_other_formulas": [{"formula": "CaCo2Si2", "space_group": "I4/mmm", "share_of_atoms": 0.635, "formation_energy_eV_per_atom": -0.547, "structure_is_from": "the Materials Project"}, {"formula": "Ca2C3", "space_group": "C2/m", "share_of_atoms": 0.238, "formation_energy_eV_per_atom": -0.28, "structure_is_from": "our own calculations"}, {"formula": "Ca2Si", "space_group": "Pnma", "share_of_atoms": 0.095, "formation_energy_eV_per_atom": -0.544, "structure_is_from": "the Materials Project"}, {"formula": "Co", "share_of_atoms": 0.032}], "energy_above_that_mixture_meV_per_atom": 60}, "notes_on_the_results": {"notes": ["The formation energy is relative to fcc Ca, ferromagnetic fcc Co (lower in r²SCAN than its usual form), diamond Si and graphite.", "DFT often gives a metal weak moments that the real one lacks, so this one's may not be real."]}, "run_times": {"relaxation_and_ground_state": ["The learned potential PET-OMat, first guess at the structure, which DFT may not use (7 atoms): 10 s on 4 vCPUs (AMD EPYC).", "r²SCAN single point, 6 runs (7 atoms): from 8 s (300 k-points, light settings) to 44 s (300 k-points, spin-polarised, light settings) on 4 vCPUs (AMD EPYC), summing to 1.9 min.", "r²SCAN single point, 12 runs (spin-polarised): from 8 s (14 atoms, 160 k-points, light settings) to 25 s (7 atoms, 900 k-points) on 16 vCPUs, summing to 2.5 min.", "r²SCAN relaxation, 2 runs (spin-polarised): 18 s (7 atoms, 360 k-points, 6 steps) and 36 s (14 atoms, 450 k-points, 5 steps) on 16 vCPUs (AMD EPYC).", "r²SCAN single point with band energies (14 atoms, 450 k-points, bands at 318 k-points, spin-polarised): 33 s on 16 vCPUs (AMD EPYC).", "Together these used 72 vCPU-minutes."]}}